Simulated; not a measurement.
{"material": "amorphous Ge₃₆As₂₇P₇Te₃₀", "nominal_atomic_percent": {"As": 27.0, "Ge": 36.0, "P": 7.0, "Te": 30.0}, "how_its_cells_were_made": "A learned potential (a NEP) cooled 6 melts of about 100 atoms (starting temperature 1200 K) at 0.7 K/ps, under 0.3 GPa, and another, PET-MAD, annealed them. VASP, in r²SCAN+rVV10 without spin, then relaxed each glass's atoms and volume at 0 K. The melts were cooled under a load, which was chosen to bring six trial glasses near their measured densities. So fast a quench leaves more disorder than a real glass has, and the composition may really crystallise or unmix.", "cell": "Number 2 of 6. One cell's values scatter about the glass's.", "atoms_in_the_cell": {"As": 27, "Ge": 36, "P": 7, "Te": 30}, "structure": {"method": "A learned potential's quench, last relaxed in r²SCAN+rVV10 by our DFT code.", "cubic_cell_side_angstrom": 14.086, "positions_angstrom": {"As": [[5.85, 11.55, 1.75], [2.32, 9.05, 11.53], [2.89, 1.36, 4.64], [5.95, 0.76, 2.27], [6.73, 4.77, 1.84], [14.03, 0.83, 2.96], [5.69, 4.57, 13.67], [13.37, 6.04, 4.79], [13.49, 10.28, 6.03], [13.67, 12.7, 5.46], [4.64, 3.1, 4.95], [4.82, 0.98, 10.69], [2.48, 0.85, 11.62], [9.34, 6.46, 13.78], [2.33, 13.53, 1.17], [5.34, 12.61, 10.7], [12.88, 12.1, 13.69], [7.41, 4.16, 10.48], [0.02, 8.13, 11.02], [1.36, 3.38, 7.22], [3.95, 13.64, 3.12], [5.75, 0.46, 13.94], [2.0, 11.19, 8.56], [11.3, 4.6, 10.95], [8.39, 2.9, 1.53], [12.9, 12.65, 3.12], [4.76, 1.81, 8.42]], "Ge": [[3.4, 1.19, 13.89], [14.0, 10.29, 0.72], [7.4, 5.72, 12.4], [13.35, 4.36, 8.31], [0.7, 5.92, 9.85], [11.22, 0.41, 8.13], [3.46, 0.39, 6.85], [12.87, 7.14, 12.96], [9.74, 11.34, 6.26], [11.32, 13.3, 5.98], [9.15, 7.66, 9.48], [10.72, 11.76, 0.85], [7.22, 10.13, 5.82], [4.35, 7.22, 9.71], [10.67, 10.58, 8.46], [0.74, 9.44, 4.07], [12.35, 4.19, 3.6], [2.13, 9.83, 13.86], [5.08, 3.05, 2.55], [3.43, 3.89, 8.54], [1.34, 5.43, 5.94], [8.03, 4.78, 5.46], [9.43, 5.12, 9.4], [10.01, 12.79, 11.15], [7.44, 2.44, 7.92], [10.91, 7.05, 6.04], [10.04, 4.18, 0.28], [7.03, 2.52, 13.56], [0.75, 7.09, 2.87], [3.14, 12.55, 11.83], [4.65, 9.63, 2.83], [4.26, 7.79, 5.98], [4.44, 11.57, 8.65], [11.25, 0.72, 12.69], [12.4, 3.93, 1.11], [9.17, 9.94, 2.08]], "P": [[10.27, 2.99, 12.35], [8.31, 2.31, 11.55], [10.76, 6.72, 11.95], [3.44, 11.8, 14.04], [12.64, 2.01, 4.53], [0.68, 11.32, 2.63], [1.5, 11.17, 10.85]], "Te": [[9.93, 5.33, 3.55], [12.34, 8.32, 1.18], [5.34, 5.54, 7.71], [3.06, 5.93, 4.06], [11.04, 10.62, 12.44], [2.82, 3.29, 1.28], [7.85, 11.87, 3.52], [8.63, 10.57, 10.12], [1.38, 13.74, 8.28], [7.04, 1.92, 5.26], [2.91, 4.76, 10.95], [5.57, 9.3, 8.19], [3.5, 8.05, 1.08], [9.36, 13.94, 0.31], [8.27, 7.58, 6.82], [12.25, 12.44, 9.54], [6.38, 7.84, 11.42], [7.23, 10.0, 0.18], [8.62, 0.01, 8.39], [0.08, 5.0, 13.59], [3.11, 10.26, 4.93], [1.56, 7.4, 7.71], [12.73, 2.01, 9.61], [13.28, 1.53, 0.48], [5.43, 12.79, 6.58], [11.73, 8.12, 8.56], [9.99, 3.86, 7.1], [6.38, 8.09, 4.02], [11.26, 9.61, 4.78], [10.41, 0.93, 4.22]]}}, "density": {"method": "The volume that VASP's r²SCAN+rVV10 gave after the learned potential's quench.", "known_error": "It was about 4% under the measured density in 32 chalcogenide glasses and films.", "g_per_cm3": 5.16}, "thermal_conductivity": {"method": "Calculated by the harmonic theory of Allen and Feldman, in r²SCAN+rVV10 without spin, by our plane-wave PAW DFT code. That relaxed the cell's atoms again at its volume, to 0.003 eV/Å, and found its force constants by perturbation theory, at 300 eV and Γ. They were interpolated to 4×4×4 wavevectors, with the long-ranged forces of the Born charges. A mode's diffusivity sums its couplings to the others by the heat flux, and we gave that sum's delta function a Gaussian's standard deviation of 0.43 meV, which is four spacings of the lower half of the modes. The modes have Bose–Einstein statistics, and the structure is frozen at every temperature. Anharmonicity, the long free paths of sound waves, any electrons' heat and a film's interfaces are left out.", "known_error": "It usually reads low, and it failed its check on changes. For about 35 chalcogenide glasses and films at room temperature, it gave a median of about 0.75 of the measured value, and 0.6 to 1.15 for eight in ten. Most bulk selenides read about 0.7, as did Ge₂Sb₂Te₅, the best-measured film, while one laboratory's films and two Te-rich glasses mostly read high. It followed the changes among bulk Ge–Ga–Se glasses, but among like tellurides it did worse than assuming none. Other temperatures are unchecked, and many such glasses soften or crystallise below 600 K.", "at_300_k_w_per_m_k": 0.17, "along_x_y_and_z_at_300_k_w_per_m_k": [0.149, 0.167, 0.193], "by_temperature_w_per_m_k": {"100 K": 0.154, "150 K": 0.163, "200 K": 0.167, "250 K": 0.169, "300 K": 0.17, "400 K": 0.171, "500 K": 0.171, "600 K": 0.171}}, "dielectric_response": {"method": "Perturbation theory in r²SCAN+rVV10 by our DFT code, on one shifted k-point, with the ions' part from the harmonic modes at Γ. One soft mode can dominate that part in a cell.", "known_error": "These weren't checked against measurements, and defect levels in a quenched cell's gap can inflate them. In 99 chalcogenide cells the electronic constant was a median 6% above that of a method in VASP, and the static one 9%. In this cell, the program warned that the k-points may be too few for this response.", "electronic_dielectric_constant": 16.5, "static_dielectric_constant": 25.1, "mean_born_charges_e": {"As": -0.28, "Ge": 1.95, "P": -1.01, "Te": -1.85}}, "run_times": ["r²SCAN+rVV10 relaxation, perturbation theory with a field and Allen–Feldman sums in our DFT code (100 atoms): 866 s on 16 vCPUs (AMD EPYC)."]}